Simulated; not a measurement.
{"formula": "K2ZnSb(SH)S3", "space_group": "P-1", "property": "Mössbauer parameters", "of": {"nucleus": "121Sb"}, "method": {"name": "r²SCAN", "program": "dft", "known_error": "In our tests its isomer shifts missed 16 measured ones by 0.5 mm/s on average, and its quadrupole couplings missed 83 measured ones of various elements, three of them Sb's, by 10% in the median."}, "notes": ["The parameters are for atoms at rest. Velocities are for the γ ray of 37.13 keV. The coupling is eQVzz, for the ground level's tabulated quadrupole moment Q of −543 mb (Stone, IAEA, INDC(NDS)-0833, 2021).", "The isomer shift is against InSb, from the density at the nucleus by a straight line that is fitted to the measured shifts of 16 sites. In our tests that line put InSb itself at +0.47 mm/s, and not at zero. How well it ranks similar crystals hasn't been tested.", "Spin–orbit coupling is left out, which can move the gradients at and beside Sb. In our tests it moved some heavy elements' by next to nothing, and Bi's in Bi₂Se₃ by over half.", "The remaining notes are on the crystal's structure and ground state.", "The gap in r²SCAN is typically 20 to 30% too narrow, by our tests."], "structure": {"cell": {"a": 7.101, "b": 7.383, "c": 8.703, "alpha": 78.2, "beta": 89.04, "gamma": 86.51}, "sites": [["K", "2i", 0.205, 0.154, 0.0563], ["K", "2i", 0.268, 0.8866, 0.5828], ["Zn", "2i", 0.2617, 0.6241, 0.2147], ["Sb", "2i", 0.2523, 0.395, 0.6188], ["H", "2i", 0.4009, 0.6319, 0.9069], ["S", "2i", 0.0062, 0.8049, 0.2948], ["S", "2i", 0.2192, 0.6129, 0.9501], ["S", "2i", 0.3041, 0.3216, 0.3589], ["S", "2i", 0.4956, 0.1804, 0.7573]], "relaxed_in": "r²SCAN", "starting_structure": "a calculated one from the Open Quantum Materials Database"}, "values": {"sites": {"Sb": {"isomer_shift_mm_per_s": -3.04, "quadrupole_coupling_mm_per_s": 12.38, "Vzz_1e21_V_per_m2": -28.2, "asymmetry": 0.03, "Vzz_axis": "at 56° to its shortest bond (to S)"}}}, "ground_state": {"method": "r²SCAN", "program": "dft", "energy_above_hull_meV_per_atom": 0, "magnetic_order": "none"}, "notes_on_the_results": {"notes": ["By Löwdin's projections, Sb's valence shell holds 1.73 s and 2.57 p electrons, of which the p orbital along the axis of Vzz holds 1.08 electrons, and the two across it 0.74 each on average. These counts move charge from anions to cations, so they compare only between sites with like neighbours, and to about 0.03 electron. In our tests such counts followed large changes of a gradient, but not always those of about 10%. In a few test crystals an s electron was worth about −19 mm/s of shift, and a p electron +1."]}, "run_times": {"this_property": ["r²SCAN single point with electric field gradients (18 atoms, 90 k-points): 11 s on 16 vCPUs (AMD EPYC).", "r²SCAN single point (18 atoms, 90 k-points): 20 s on 16 vCPUs (AMD EPYC).", "Together these used 8.3 vCPU-minutes."]}}